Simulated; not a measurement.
{"formula": "Cu2Cr3HfSe8", "space_group": "R-3m", "property": "electric field gradients and quadrupole couplings", "method": {"name": "r²SCAN", "program": "dft", "known_error": "In our tests on 74 crystals, none a known magnet or with a U, 83 quadrupole couplings lay typically 10% from the measured ones, but small ones can be far off, and in four salts with nearly degenerate d orbitals Fe's Mössbauer splittings were mostly 1.6 to 3 times too large."}, "notes": ["The gradients are for atoms at rest. Vzz is the tensor's principal value of largest size. A coupling is the size of eQVzz/h, for the isotope's tabulated quadrupole moment Q (Stone, IAEA, INDC(NDS)-0833, 2021). A site's number counts its element's sites in the structure's order.", "Spin–orbit coupling is left out, which can move the gradients at and beside Hf. In our tests it moved some heavy elements' by next to nothing, and Bi's in Bi₂Se₃ by over half.", "The gradients are those of the magnetic state, whose order, uneven filling of the orbitals or slight distortion can give a site a gradient or an asymmetry that the structure's symmetry forbids. Where it makes a site's atoms differ, the largest is given. An NQR line leaves out the hyperfine field of that order, which would split it.", "The remaining notes are on the crystal's structure and ground state.", "Without a U, r²SCAN can turn an insulating sulfide or selenide with moments into a metal, as r²SCAN did GaV₄S₈ in our tests, though most such metals had no gap in HSE06 either.", "r²SCAN can give a metal moments that are too large, or that the real one lacks, and can choose the wrong order."], "caution": "Some of these results are doubtful; see the notes after them.", "structure": {"cell": {"a": 7.492, "c": 18.017}, "sites": [["Cu", "6c", 0, 0, 0.3733], ["Cr", "9d", 0.5, 0, 0.5], ["Hf", "3a", 0, 0, 0], ["Se", "6c", 0, 0, 0.2415], ["Se", "18h", 0.1622, 0.8378, 0.0889]], "relaxed_in": "r²SCAN", "starting_structure": "a guess, made by putting other elements into another crystal's structure, and relaxing or resizing it with learned potentials"}, "values": {"sites": {"Cu": {"Vzz_1e21_V_per_m2": -0.99, "asymmetry": 0.0, "Vzz_axis": "along c (towards a neighbouring Se)", "isotope": "63Cu", "quadrupole_coupling_size_MHz": 5.28, "highest_NQR_line_MHz": 2.64}, "Cr": {"Vzz_1e21_V_per_m2": 1.15, "asymmetry": 0.05, "isotope": "53Cr", "quadrupole_coupling_size_MHz": 4.17, "highest_NQR_line_MHz": 2.09}, "Hf": {"Vzz_1e21_V_per_m2": 3.01, "asymmetry": 0.0, "isotope": "177Hf", "quadrupole_coupling_size_MHz": 245, "highest_NQR_line_MHz": 52.6}, "Se1": {"Vzz_1e21_V_per_m2": 3.12, "asymmetry": 0.0}, "Se2": {"Vzz_1e21_V_per_m2": -8.87, "asymmetry": 0.27}}}, "ground_state": {"method": "r²SCAN", "program": "dft", "energy_above_hull_meV_per_atom": 6, "magnetic_order": "ferromagnetic", "kind_of_order_is_decided_in_this_method": false}, "notes_on_the_results": {"notes": ["By Löwdin's projections, Cu's d orbitals hold 9.74 electrons, and dxy + dx²−y² − (dxz + dyz)/2 − dz² is +0.01, with z along the axis of Vzz. These counts move charge from anions to cations, so they compare only between sites with like neighbours, and to about 0.03 electron. A positive imbalance makes Vzz more positive, but uneven p orbitals, which aren't counted, often outweigh it.", "At Cr, Hf, Se1 and Se2, a coarser mesh of k-points may change the gradient by up to a quarter, or by 0.04 × 10²¹ V/m² where it is small.", "The remaining notes are on the crystal's structure and ground state.", "The magnetic order is undecided, since the lowest states are too close to rank with confidence."]}, "run_times": {"this_property": ["r²SCAN single point with electric field gradients, 2 runs (14 atoms, spin-polarised): 46 s (7×7×7 k-mesh) and 95 s (9×9×9 k-mesh) on 16 vCPUs (AMD EPYC).", "r²SCAN single point (14 atoms, 400 k-points, spin-polarised): 69 s on 16 vCPUs (AMD EPYC).", "Together these used 56 vCPU-minutes."]}}